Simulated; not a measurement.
{"formula": "Ba3LuRu2O9", "space_group": "P6_3/mmc", "property": "dielectric response", "method": {"name": "r²SCAN finite displacements for the vibrations and the Born charges, by forces and Berry phases, and HSE06 perturbation theory for the electronic permittivity, at 0 K, in its magnetic order", "program": "dft", "known_error": "In our tests of this method on magnetic insulators in which HSE06 gave a value, most of them with a U, the electronic permittivity was typically 5% from the measured one (12 crystals, whose mean errors reached 10%), and the static one typically 7% (15, many measured at room temperature, whose mean errors reached 21%), but no tested crystal had a moment on a 4d or 5d metal."}, "notes": ["Perturbation theory here doesn't take r²SCAN with spin, so the electronic permittivity is HSE06's, on the same structure.", "The indices and the reflectance, at normal incidence, hold well below the gap and above the vibrations, and the polarisability is by Clausius and Mossotti's relation. A single permittivity is a mean over directions, and the single index and the reflectance follow from the mean electronic permittivity. The principal indices are listed lowest first, and the birefringence is their spread.", "Tensors have x along a and y in the plane of a and b, and a Born tensor is that of the atom at its site's listed position, with a row for each direction of the field. An element's sites are numbered in the structure's order.", "The listed frequencies are harmonic, at Γ and transverse, with each degenerate set given once. Stability away from Γ wasn't calculated.", "The remaining notes are on the crystal's structure and ground state.", "r²SCAN can choose the wrong magnetic order, or give one to a crystal that really has none."], "caution": "Some of these results are doubtful; see the notes after them.", "structure": {"cell": {"a": 5.881, "c": 14.334}, "sites": [["Ba", "2b", 0, 0, 0.25], ["Ba", "4f", "1/3", "2/3", 0.0959], ["Lu", "2a", 0, 0, 0], ["Ru", "4f", "1/3", "2/3", 0.6608], ["O", "6h", 0.5111, 0.0222, 0.25], ["O", "12k", 0.1742, 0.3484, 0.587]], "relaxed_in": "r²SCAN", "starting_structure": "a calculated one from the Materials Project"}, "values": {"static_permittivity": 23.5, "electronic_permittivity": 5.74, "ionic_permittivity": 17.8, "refractive_index": 2.4, "principal_refractive_indices": [2.199, 2.199, 2.749], "birefringence": 0.551, "reflectance_below_the_gap": 0.169, "electronic_polarisability_Å3_per_formula_unit": 31.4, "static_permittivity_tensor": [[20.3, 0, 0], [0, 20.3, 0], [0, 0, 30.0]], "electronic_permittivity_tensor": [[4.83, 0, 0], [0, 4.83, 0], [0, 0, 7.56]], "born_charges_e": [{"site": "Ba1", "mean": 2.56, "tensor": [[3.03, 0, 0], [0, 3.03, 0], [0, 0, 1.62]]}, {"site": "Ba2", "mean": 2.99, "tensor": [[2.9, 0, 0], [0, 2.9, 0], [0, 0, 3.16]]}, {"site": "Lu", "mean": 5.83, "tensor": [[5.35, 0, 0], [0, 5.35, 0], [0, 0, 6.78]]}, {"site": "Ru", "mean": 4.51, "tensor": [[4.12, 0, 0], [0, 4.12, 0], [0, 0, 5.29]]}, {"site": "O1", "mean": -2.17, "tensor": [[-1.64, 0, 0], [0, -2.69, 0], [0, 0, -2.17]]}, {"site": "O2", "mean": -2.81, "tensor": [[-1.75, 0, 0], [0, -3.56, -1.42], [0, -2.04, -3.13]]}], "infrared_active_frequencies_cm-1": [77, 94, 111, 114, 174, 180, 206, 283, 324, 352, 463, 525, 601, 626], "permittivity_that_each_adds": [2.44, 0.44, 1.1, 3.96, 2.98, 1.81, 0.47, 0.65, 0.94, 0.26, 0.6, 0.7, 0.87, 0.59], "other_optical_frequencies_cm-1": [55, 66, 72, 73, 82, 86, 89, 106, 109, 110, 110, 130, 134, 141, 150, 152, 174, 178, 201, 241, 254, 258, 258, 286, 290, 296, 325, 332, 353, 360, 393, 401, 402, 502, 526, 581, 595, 599, 601, 613, 716, 779, 785], "highest_polar_longitudinal_frequency_cm-1": 726}, "ground_state": {"method": "r²SCAN", "program": "dft", "energy_above_hull_meV_per_atom": 0, "magnetic_order": "antiferromagnetic"}, "notes_on_the_results": {"notes": ["Of the 17.8 that the ions add to the mean permittivity, 3.96 comes from the vibration at 114 cm⁻¹ (kinetic energy 64% Ba, 13% O, 12% Ru and 11% Lu), 2.98 from that at 174 cm⁻¹ (50% Lu, 31% O and 17% Ru) and 2.44 from that at 77 cm⁻¹ (76% Ba and 12% Lu). The polar vibrations' mean frequency, weighted by what each adds and taken over inverse squares, is 130 cm⁻¹.", "The lowest optical vibration's kinetic energy is 39% Ba, 29% Lu, 19% O and 14% Ru, and the highest one's 95% O.", "Where the gap without exact exchange is narrow or closed, as it is here, HSE06's electronic permittivity can be far off.", "Whether it has a gap depends on its magnetic state, since it is a metal in at least one other that was tried.", "The structure's symmetry forbids piezoelectricity.", "For comparison, the crystal was relaxed again and calculated wholly in PBEsol, with a U of 3.5 eV on Ru. Its volume there is 1.9% smaller. Its gap on the k-mesh is then 0.86 eV. That gives a mean electronic permittivity of 7.89 and a static one of 30.2, with the lowest vibration at 43 cm⁻¹. That relaxation, and any run in PBEsol with phonons or Berry phases, count in this record's times, but not in its values.", "The remaining notes are on the crystal's structure and ground state.", "Without a U, the gap in r²SCAN of a compound with moments on an open d shell can be several times too narrow.", "The ground state leaves out spin–orbit coupling, which is strong on Ru, and can change or remove the moments, and with them the order and any gap."]}, "run_times": {"this_property": ["r²SCAN finite-difference Γ-point phonons with their ground state (30 atoms, 147 k-points, spin-polarised): 26 min on 16 vCPUs (AMD EPYC).", "r²SCAN single point with Berry-phase polarisation, 15 runs (30 atoms, 147 k-points, spin-polarised): 28 s to 2.1 min each on 16 vCPUs (AMD EPYC), summing to 17 min.", "HSE06 single point (30 atoms, 32 k-points, spin-polarised): 1.9 min on 16 vCPUs (AMD EPYC).", "HSE06 DFPT permittivity and Born charges with their ground state (30 atoms, 32 k-points, further k-points of its own for the field's response, spin-polarised): 13 min on 32 vCPUs (AMD EPYC).", "PBEsol+U single point (30 atoms, 32 k-points, spin-polarised): 30 s on 4 vCPUs (AMD EPYC).", "PBEsol+U single point, 2 runs (30 atoms, spin-polarised): 25 s (147 k-points) and 33 s (192 k-points) on 16 vCPUs (AMD EPYC).", "PBEsol+U relaxation (30 atoms, 50 k-points, spin-polarised, 6 steps): 26 s on 16 vCPUs (AMD EPYC).", "PBEsol+U single point with band energies, 3 runs (30 atoms, 147 k-points, spin-polarised): from 31 s (bands at 10 k-points) to 45 s (bands at 33 k-points) on 16 vCPUs, summing to 2.0 min.", "PBEsol+U DFPT Γ-point phonons, permittivity and Born charges with their ground state (30 atoms, 81 k-points, further k-points of its own for the field's response, spin-polarised): 5.9 min on 16 vCPUs (AMD EPYC).", "Together these used 22 vCPU-hours."]}}